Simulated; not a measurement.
{"formula": "Au2Br3Cl", "space_group": "P-1", "property": "Mössbauer parameters", "of": {"nucleus": "197Au"}, "method": {"name": "r²SCAN+rVV10", "program": "dft", "known_error": "Those of linear gold(I) were 11 to 38% too small, and those of square-planar gold(III) up to 1.9 mm/s off, most of all where the measured one is near zero."}, "notes": ["Spin–orbit coupling is left out, which can move the gradients at and beside Au. In our tests it moved some heavy elements' by next to nothing, and Bi's in Bi₂Se₃ by over half."], "caution": "The crystal's structure or ground state is in some doubt; see the notes after the results.", "values": {"sites": {"Au1": {"isomer_shift_mm_per_s": null, "quadrupole_splitting_mm_per_s": -2.93, "Vzz_1e21_V_per_m2": -27.5, "asymmetry": 0.15, "Vzz_axis": "towards a neighbouring Br"}, "Au2": {"isomer_shift_mm_per_s": null, "quadrupole_splitting_mm_per_s": -0.87, "Vzz_1e21_V_per_m2": -7.98, "asymmetry": 0.45, "Vzz_axis": "along its bonds to Br and Cl"}}}, "structure": {"cell": {"a": 3.914, "b": 7.856, "c": 11.43, "alpha": 83.53, "beta": 70.7, "gamma": 82.58}, "sites": [["Au", "2i", -0.1093, -0.0002, 0.3938], ["Au", "2i", 0.1672, 0.6601, 0.8734], ["Br", "2i", 0.0445, 0.6297, 0.1069], ["Br", "2i", 0.2589, 0.6916, 0.646], ["Br", "2i", 0.1187, 0.7012, 0.3834], ["Cl", "2i", 0.3904, 0.9188, 0.8648]], "relaxed_in": "r²SCAN+rVV10", "starting_structure": "a calculated one from the Alexandria database"}, "ground_state": {"method": "r²SCAN+rVV10", "program": "dft", "energy_above_hull_meV_per_atom": 46, "magnetic_order": "none"}, "notes_on_the_results": {"notes": ["The parameters are for atoms at rest. Velocities are for the γ ray of 77.3 keV. The splitting has the sign of eQVzz, for the ground level's tabulated quadrupole moment Q of +547 mb (Stone, IAEA, INDC(NDS)-0833, 2021). A site's number counts its element's sites in the structure's order.", "At Au1 the isomer shift comes out as −0.35 mm/s.", "At Au2 the isomer shift comes out as +0.11 mm/s.", "By Löwdin's projections in the DFT code, Au1's d orbitals hold 9.69 electrons, and dxy + dx²−y² − (dxz + dyz)/2 − dz² is +0.22, with z along the axis of Vzz; Au2's d orbitals hold 9.40 electrons, and dxy + dx²−y² − (dxz + dyz)/2 − dz² is +0.27, with z along the axis of Vzz. These counts move charge from anions to cations, so they compare only between sites with like neighbours, and to about 0.03 electron. A positive imbalance makes Vzz more positive, but uneven p orbitals, which aren't counted, often outweigh it.", "The isomer shift is against a source in Pt, from the density at the nucleus by a straight line that is fitted to the measured shifts of 12 sites. It misses those by nearly a fifth of their range, so the shift isn't given as a value.", "The remaining notes are on the crystal's structure and ground state.", "The crystal's relaxation moved far from the starting structure.", "In r²SCAN+rVV10, a gap as narrow as this crystal's is often half the real one, or less."]}, "run_times": {"this_property": ["r²SCAN+rVV10 single point with electric field gradients (12 atoms, 120 k-points): 71 s on 4 vCPUs (Intel Xeon).", "r²SCAN+rVV10 single point (12 atoms, 120 k-points): 8 s on 16 vCPUs (AMD EPYC).", "Together these used 6.9 vCPU-minutes."]}}